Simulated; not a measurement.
{"formula": "Al4Sb3As", "space_group": "P-43m", "property": "a dopant's or impurity's charge states, levels and formation energy", "of": {"defect": "Ni on Al's site"}, "series": ["Guests on Al's site in Al4Sb3As (P-43m)", "Ni on Al's site in different crystals"], "results": {"r²SCAN+rVV10": {"method": {"name": "r²SCAN+rVV10 supercell at one k-point, searched from several starting structures in PBEsol, corrected for its size, and set against HSE06's band edges, with the energies of the states that are stable or nearly so from a larger supercell of 96 atoms at four k-points", "program": "VASP 6.6.1 for the supercells and the alignment of the band edges, and our DFT code for the host's permittivities, gap in HSE06 and competing phases, with our own scripts for the search, the relaxations and the size correction", "known_error": "As it's run here, against 45 measured levels of 3d metals on a site (19 in Si or Ge), this method was 0.21 eV off on average, or 17% of the gap (101% at worst), and mostly too high, where guessing mid-gap is 24% off. Any that it didn't find in the gap (8) count as at its edge. That missed our pass mark, since it often mistook the change from one guest to another. As it's run here, 30 levels of 3d metals were 0.19 eV from measured ones on average, or 22% of their mean depth, and mostly too high. Any that it didn't find in the gap (1) count as at its edge. The tests of the method as it's run here weren't blind: the calculation, and our rules for which values count, were refined after results on those cases had been seen, though nothing was fitted to them. With earlier builds and no larger supercell, a blind test passed our mark on 28 levels of Ti to Cu, nearly all in tetrahedral semiconductors, whose depths were 0.18 eV from measured ones on average (21% of the mean depth), though both in gaps of over 3.5 eV were 0.8 eV too high. Formation energies were checked only for 8 interstitial 3d metals in Si, and were 0.43 eV (16%) from measured ones on average, and mostly too low.", "formation_energies": "They are VASP's, all raised by 0.04 eV, which is our DFT code's difference from it on single points at a charge of −1, each with its own elements. That is because VASP's PAW files here are lighter."}, "values": {"host_band_gap_in_HSE06_eV": 1.42, "stable_charges": [0, -1], "further_charges_may_be_stable": true, "transition_levels": [{"charges": "0/-1", "above_valence_band_eV": 0.49, "below_conduction_band_eV": 0.93}], "formation_energy_with_fermi_level_at_valence_band_top_eV": {"0": 2.26, "-1": 2.75, "-2": 4.29, "-3": 6.4}, "formation_energy_with_fermi_level_in_mid_gap_eV": 2.04, "growth_for_these_energies": {"favours_the_defect": "most", "chemical_potentials_from_elements_at_0_K_eV": {"Ni": -0.86, "Al": -0.48}, "in_equilibrium_with": ["the phases into which the crystal would decompose, in its place", "elemental Sb", "solid AlSb from the Materials Project", "solid Ni₃Al₄ from the Materials Project"]}, "unpaired_electrons": {"0": null, "-1": 2}, "capture_of_a_carrier": {"check_of_the_relaxation_energy": {"method": "r²SCAN+rVV10 in VASP, on its own structures, corrected for each cell's size", "in_the_first_supercell_at_one_k_point_eV": 0.1, "in_96_atoms_with_four_k_points_eV": 0.08}, "charge_before": 0, "captures": "electron", "zero_phonon_line_eV": 0.93, "relaxation_energy_eV": 0.1, "mean_phonon_energy_meV": null, "huang_rhys_factor": null, "classical_barrier_to_nonradiative_capture_eV": null, "emission_peak_if_radiative_eV": 0.83, "emission_width_at_300_K_eV": 0.17}}, "bader_charges": {"method": "Bader's partition of r²SCAN+rVV10's density in our DFT code, on VASP's structures and spins, in units of e. They are usually much smaller than formal charges.", "by_the_cell's_charge": {"+1": {"guest": 0.09, "atom_that_it_replaces": 1.91, "nearest_neighbours": [{"element": "Sb", "count": 3, "mean_charge": -1.22, "in_the_perfect_crystal": -1.87}, {"element": "As", "count": 1, "mean_charge": -1.62, "in_the_perfect_crystal": -2.03}]}, "0": {"guest": 0.17, "atom_that_it_replaces": 1.91, "nearest_neighbours": [{"element": "Sb", "count": 3, "mean_charge": -1.39, "in_the_perfect_crystal": -1.87}, {"element": "As", "count": 1, "mean_charge": -1.66, "in_the_perfect_crystal": -2.03}]}, "−1": {"guest": 0.19, "atom_that_it_replaces": 1.91, "nearest_neighbours": [{"element": "Sb", "count": 3, "mean_charge": -1.5, "in_the_perfect_crystal": -1.87}, {"element": "As", "count": 1, "mean_charge": -1.8, "in_the_perfect_crystal": -2.03}]}}}, "second_code": {"method": "Our DFT code repeated the stable states in r²SCAN+rVV10 as single points on VASP's structures and spins, with its own PAW files and its own energies of the elements. It then searched each for a lower electronic state, with the spin free and the atoms held. The structures, the band edges, any change in a larger supercell and any hydrogen-like estimate are taken from the first calculation, so those aren't checked.", "levels_above_valence_band": {"(0/−1)": {"VASP_eV": 0.49, "dft_eV": 0.48, "difference_as_percent_of_the_gap": -0.6}}, "formation_energy_from_the_elements_in_mid_gap": {"VASP_eV": 1.63, "dft_eV": 1.67, "difference_as_percent": 2.3}, "search_by_charge": {"+1": "It found no state more than 0.05 eV lower.", "0": "It found no state more than 0.05 eV lower.", "−1": "It found no state more than 0.05 eV lower."}}}, "HSE06": {"method": {"name": "HSE06 supercell at one k-point, with the atoms relaxed from where r²SCAN+rVV10 left them after a search in PBEsol, and also from where the other hybrid did, and corrected for its size, with r²SCAN+rVV10's changes of energy in a larger supercell of 96 atoms at four k-points", "program": "Our DFT code, after the semilocal runs in VASP 6.6.1, with our own scripts for the search, the relaxations and the size correction", "known_error": "As it's run here, against 45 measured levels of 3d metals on a site (19 in Si or Ge), this method was 0.18 eV off on average, or 16% of the gap (101% at worst), where guessing mid-gap is 24% off. Any that it didn't find in the gap (7) count as at its edge. That missed our pass mark, since it often mistook the change from one guest to another. As it's run here, 30 levels of 3d metals were 0.18 eV from measured ones on average, or 21% of their mean depth. Any that it didn't find in the gap (5) count as at its edge. The tests of the method as it's run here weren't blind: the calculation, and our rules for which values count, were refined after results on those cases had been seen, though nothing was fitted to them."}, "values": {"host_band_gap_eV": 1.42, "stable_charges": [0, -1, -2], "further_charges_may_be_stable": true, "transition_levels": [{"charges": "0/-1", "above_valence_band_eV": 0.22, "below_conduction_band_eV": 1.2}, {"charges": "-1/-2", "above_valence_band_eV": 1.39, "below_conduction_band_eV": 0.03}], "capture_of_a_carrier": {"charge_before": 0, "captures": "electron", "zero_phonon_line_eV": 1.2, "relaxation_energy_eV": 0.16, "mean_phonon_energy_meV": 26, "huang_rhys_factor": 6.1, "classical_barrier_to_nonradiative_capture_eV": 1.66, "emission_peak_if_radiative_eV": 1.04, "emission_width_at_300_K_eV": 0.22}}}, "DD-RSH-CAM": {"method": {"name": "DD-RSH-CAM supercell at one k-point, with the atoms relaxed from where r²SCAN+rVV10 left them after a search in PBEsol, and also from where the other hybrid did, and corrected for its size, with r²SCAN+rVV10's changes of energy in a larger supercell of 96 atoms at four k-points", "program": "Our DFT code, after the semilocal runs in VASP 6.6.1, with our own scripts for the search, the relaxations and the size correction", "known_error": "As it's run here, against 42 measured levels of 3d metals on a site (19 in Si or Ge), this method was 0.23 eV off on average, or 19% of the gap (89% at worst), where guessing mid-gap is 24% off. Any that it didn't find in the gap (7) count as at its edge. That missed our pass mark, since it often mistook the change from one guest to another. It gave no value for 3 more. As it's run here, 27 levels of 3d metals were 0.44 eV from measured ones on average, or 51% of their mean depth. We count that as a miss. Any that it didn't find in the gap (7) count as at its edge. It gave no value for 3 more, which may be the harder ones. The tests of the method as it's run here weren't blind: the calculation, and our rules for which values count, were refined after results on those cases had been seen, though nothing was fitted to them."}, "values": {"host_band_gap_eV": 1.47, "stable_charges": [0, -1], "further_charges_may_be_stable": true, "transition_levels": [{"charges": "0/-1", "above_valence_band_eV": 0.19, "below_conduction_band_eV": 1.28}], "capture_of_a_carrier": {"charge_before": 0, "captures": "electron", "zero_phonon_line_eV": 1.28, "relaxation_energy_eV": 0.14, "mean_phonon_energy_meV": 28, "huang_rhys_factor": 5.0, "classical_barrier_to_nonradiative_capture_eV": 2.28, "emission_peak_if_radiative_eV": 1.14, "emission_width_at_300_K_eV": 0.21}}}}, "agreement": "The functionals r²SCAN+rVV10, HSE06 and DD-RSH-CAM agree that this defect can turn negative (an acceptor level), but not on its charges: in r²SCAN+rVV10 and DD-RSH-CAM it is stable at a charge of 0 and −1; in HSE06 at 0, −1 and −2. A level counts here however deep it is, and needn't dope the crystal. Further charges may be stable in each. The one level that can be compared is (0/−1): r²SCAN+rVV10, HSE06 and DD-RSH-CAM put it 35%, 15% and 13% of the way up their gaps, and differ by 22% of the gap. These results aren't independent: the hybrids start from r²SCAN+rVV10's structures and spins, or from each other's, and try no other charge, and r²SCAN+rVV10 takes HSE06's band edges. At a charge of +1 their spins differ, with a net moment of 2 μB in r²SCAN+rVV10, 0 μB in HSE06 and 0 μB in DD-RSH-CAM. At a charge of 0 their spins differ, with a net moment of 3 μB in r²SCAN+rVV10, 1 μB in HSE06 and 1 μB in DD-RSH-CAM.", "formation_energy_from_the_elements_in_mid_gap": {"about": "The guest comes from its element at 0 K, and any atom that it replaces returns to its own, so no compound limits their chemical potentials. The Fermi level is in the middle of HSE06's gap, and each method has its own lowest charge there. The elements have r²SCAN's structures and magnetic orders in each method, but for weak moments and moves worth under 0.05 eV, and any change that r²SCAN found in a larger supercell is added in each. Unless it's noted otherwise, the r²SCAN and rev-vdW-DF2 values are VASP's, shifted by our DFT code's difference from it on single points in r²SCAN. The HSE06 value comes from the same code and supercells as its levels, with no dispersion forces. The rev-vdW-DF2 value comes from single points in VASP on r²SCAN's structures and spins, at each charge within 0.5 eV of the lowest in r²SCAN. HSE06's and rev-vdW-DF2's formation energies haven't been checked against measurements. HSE06's value rests on elemental Ni, and a hybrid is poorly suited to a magnetic metal.", "r²SCAN+rVV10": {"program": "VASP, shifted towards our DFT code", "charge": -1, "energy_eV": 1.67}, "HSE06": {"program": "our DFT code", "charge": -1, "energy_eV": 1.1, "by_charge_with_fermi_level_at_valence_band_top_eV": {"0": 1.58, "−1": 1.81, "−2": 3.2}}, "rev-vdW-DF2": {"program": "VASP, shifted towards our DFT code", "charge": -1, "energy_eV": 1.69}, "agreement": {"on_the_sign": "they agree", "spread_eV": 0.59, "spread_as_percent_of_the_mean_size": 40}}, "explaining_quantities": {"about": "These are for the first supercell, and the charges that came out stable, except those whose energy is only an estimate. Each functional relaxes from the last one's structure, and stops once it's predicted to gain under 8 meV more (16 in r²SCAN, after its first step), so distances may be a few hundredths of an Å off its own minimum, or still the last one's. One k-point can split bonds that should be equal, by as much as 6% for a soft centre in a narrow gap, and so a splitting of that size doesn't show a real distortion. A guest's move off its site may be false too. Orbitals are Kohn–Sham ones at the supercell's one k-point, which misses the band edges, and count from that functional's own valence-band top with no correction for the cell's charge, so they aren't transition levels. The nearest atoms needn't all be bonded.", "host_band_edges_on_r²SCAN+rVV10's_structure_with_the_mean_potentials_aligned": {"r²SCAN+rVV10": {"valence_band_top_eV": 0.0, "conduction_band_bottom_eV": 1.13}, "HSE06": {"valence_band_top_eV": -0.26, "conduction_band_bottom_eV": 1.17}}, "host_static_permittivity_in_r²SCAN_principal_values": [11.3, 11.3, 11.3], "r²SCAN+rVV10": {"moments_and_shares": "within VASP's atomic spheres", "nearest_atoms_of_the_replaced_atom_Å": {"As": [2.51], "Sb": [2.65, 2.65, 2.65]}, "by_charge": {"+1": {"is_settled": false, "nearest_atoms_Å": {"As": [2.35], "Sb": [2.51, 2.52, 2.52]}, "guest_off_its_site_Å": 0.13, "largest_move_of_a_host_atom_Å": 0.22, "the_cell's_moment_μB": 2, "moment_on_the_guest_μB": 0.87, "highest_filled_orbital": {"eV": -0.34, "percent_on_the_guest": 20}, "lowest_empty_orbital": {"eV": -0.06, "percent_on_the_guest": 47}}, "0": {"is_settled": false, "nearest_atoms_Å": {"As": [2.37], "Sb": [2.53, 2.53, 2.53]}, "guest_off_its_site_Å": 0.08, "largest_move_of_a_host_atom_Å": 0.16, "the_cell's_moment_μB": 3, "moment_on_the_guest_μB": 1.2, "highest_filled_orbital": {"eV": -0.22, "percent_on_the_guest": 23}, "lowest_empty_orbital": {"eV": 0.13, "percent_on_the_guest": 60}}, "-1": {"nearest_atoms_Å": {"As": [2.37], "Sb": [2.53, 2.55, 2.55]}, "guest_off_its_site_Å": 0.15, "largest_move_of_a_host_atom_Å": 0.19, "the_cell's_moment_μB": 2, "moment_on_the_guest_μB": 1.13, "highest_filled_orbital": {"eV": -0.07, "percent_on_the_guest": 46}, "lowest_empty_orbital": {"eV": 0.82, "percent_on_the_guest": 75}}}}, "HSE06": {"moments_and_shares": "Hirshfeld's and Voronoi's, in our DFT code", "nearest_atoms_of_the_replaced_atom_Å": {"As": [2.51], "Sb": [2.65, 2.65, 2.65]}, "by_charge": {"0": {"nearest_atoms_Å": {"As": [2.41], "Sb": [2.58, 2.6, 2.6]}, "guest_off_its_site_Å": 0.21, "largest_move_of_a_host_atom_Å": 0.21, "the_cell's_moment_μB": 1, "moment_on_the_guest_μB": 1.28, "highest_filled_orbital": {"eV": -0.36, "percent_on_the_guest": 7}, "lowest_empty_orbital": {"eV": 0.23, "percent_on_the_guest": 11}}, "-1": {"nearest_atoms_Å": {"As": [2.42], "Sb": [2.57, 2.58, 2.59]}, "guest_off_its_site_Å": 0.15, "largest_move_of_a_host_atom_Å": 0.15, "the_cell's_moment_μB": 2, "moment_on_the_guest_μB": 1.45, "highest_filled_orbital": {"eV": -0.2, "percent_on_the_guest": 10}, "lowest_empty_orbital": {"eV": 1.59, "percent_on_the_guest": 59}}, "-2": {"nearest_atoms_Å": {"As": [2.38], "Sb": [2.54, 2.55, 2.57]}, "guest_off_its_site_Å": 0.12, "largest_move_of_a_host_atom_Å": 0.18, "the_cell's_moment_μB": 1, "moment_on_the_guest_μB": 0.92, "highest_filled_orbital": {"eV": 0.46, "percent_on_the_guest": 38}, "lowest_empty_orbital": {"eV": 2.08, "percent_on_the_guest": 1}}}}, "DD-RSH-CAM": {"moments_and_shares": "Hirshfeld's and Voronoi's, in our DFT code", "nearest_atoms_of_the_replaced_atom_Å": {"As": [2.51], "Sb": [2.65, 2.65, 2.65]}, "by_charge": {"0": {"nearest_atoms_Å": {"As": [2.49], "Sb": [2.66, 2.67, 2.75]}, "guest_off_its_site_Å": 0.16, "largest_move_of_a_host_atom_Å": 0.14, "the_cell's_moment_μB": 1, "moment_on_the_guest_μB": 1.79, "highest_filled_orbital": {"eV": -0.41, "percent_on_the_guest": 5}, "lowest_empty_orbital": {"eV": 0.22, "percent_on_the_guest": 9}}, "-1": {"nearest_atoms_Å": {"As": [2.5], "Sb": [2.65, 2.66, 2.66]}, "guest_off_its_site_Å": 0.13, "largest_move_of_a_host_atom_Å": 0.12, "the_cell's_moment_μB": 2, "moment_on_the_guest_μB": 1.88, "highest_filled_orbital": {"eV": -0.29, "percent_on_the_guest": 8}, "lowest_empty_orbital": {"eV": 2.08, "percent_on_the_guest": 2}}}}}, "structure": {"host": {"relaxed_in": "r²SCAN+rVV10", "relaxed_by": "our DFT code", "cell": {"a": 6.035}, "sites": [["Al", "4e", 0.2401, 0.2401, 0.2401], ["Sb", "3c", 0, 0.5, 0.5], ["As", "1a", 0, 0, 0]], "starting_structure": "an ordered model of a disordered alloy, made by putting other elements into a structure from the Materials Project or the Crystallography Open Database and relaxing it with the learned potential PET-OMat"}, "defect_in_r²SCAN+rVV10": {"supercell_vectors_Å": [[-6.035, -6.035, 6.035], [-6.035, 6.035, 6.035], [-6.035, 0.0, -12.07]], "the_16_nearest_atoms_from_the_guest_by_charge_Å": {"+1, not settled": [["As", -1.37, -1.34, -1.36], ["Sb", 1.58, -1.2, 1.53], ["Sb", 1.62, 1.47, -1.24], ["Sb", -1.27, 1.49, 1.59], ["Al", 0.05, -2.8, -2.82], ["Al", -2.83, -2.81, 0.07], ["Al", -2.84, 0.06, -2.82], ["Al", 0.04, 3.13, -2.74], ["Al", 0.01, -2.73, 3.17], ["Al", -2.78, 3.14, 0.07], ["Al", 3.19, -2.76, 0.01], ["Al", -2.84, 0.06, 3.23], ["Al", 3.23, 0.04, -2.83], ["Al", 0.1, 3.17, 3.19], ["Al", 3.21, 3.18, 0.09], ["Al", 3.24, 0.1, 3.23]], "0, not settled": [["As", -1.38, -1.36, -1.36], ["Sb", -1.31, 1.53, 1.53], ["Sb", 1.53, -1.3, 1.54], ["Sb", 1.53, 1.54, -1.31], ["Al", 0.03, -2.83, -2.83], ["Al", -2.85, -2.83, 0.05], ["Al", -2.85, 0.04, -2.83], ["Al", 3.15, -2.81, 0.04], ["Al", 0.03, -2.81, 3.16], ["Al", 3.15, 0.06, -2.83], ["Al", 0.03, 3.17, -2.81], ["Al", -2.82, 3.17, 0.05], ["Al", -2.83, 0.06, 3.17], ["Al", 3.16, 3.17, 0.04], ["Al", 0.04, 3.17, 3.16], ["Al", 3.17, 0.05, 3.17]], "-1": [["As", -1.4, -1.32, -1.38], ["Sb", 1.57, -1.2, 1.58], ["Sb", 1.55, 1.6, -1.24], ["Sb", -1.25, 1.59, 1.55], ["Al", 0.03, -2.77, -2.81], ["Al", -2.83, -2.77, 0.05], ["Al", -2.84, 0.08, -2.82], ["Al", 3.15, -2.73, 0.08], ["Al", 0.07, -2.72, 3.17], ["Al", 3.16, 0.15, -2.78], ["Al", -2.8, 0.15, 3.17], ["Al", 0.09, 3.21, -2.76], ["Al", -2.78, 3.21, 0.1], ["Al", 3.19, 0.1, 3.21], ["Al", 3.18, 3.24, 0.05], ["Al", 0.04, 3.23, 3.19]]}}}, "notes": {"on all the methods": ["Charges from +3 to −3 were calculated, in a supercell of 48 atoms whose images lie 10.5 Å apart. There, at one mean-value k-point, away from Γ, VASP relaxed 55 defect structures with PBEsol, and then, with r²SCAN+rVV10, the best at each charge that the defect held. A relaxation stops, often at its first step in the second functional, once it is predicted to gain under 4 meV more in the first or 8 meV in the second (16 after its first step), and that gain is counted. One that runs out of steps may have up to 50 meV left. The size correction (after Kumagai and Oba) uses a static permittivity of 11.3. Of the structures in PBEsol, 16 began from random distortions, at charges of +1, 0, −1 and −2. Where PBEsol left other forms near the best there, the lowest few were relaxed in r²SCAN+rVV10 too. That stage found no clearly lower state that is counted.", "Only the nearest neighbours are listed, so longer bonds may be left out.", "Every value leaves out spin–orbit coupling, which in r²SCAN+rVV10 narrows the host's gap by 0.18 eV (16%).", "The host was relaxed with its symmetry kept. On a coarser k-mesh that both codes took, VASP's gap with the supercell's PAW files differs from our DFT code's in HSE06 by +0.018 eV (+1.3%), and in DD-RSH-CAM by +0.088 eV (+6.0%). The conduction-band bottom is set by our DFT code's gap, so depths below it from VASP's cells would change by as much against VASP's own.", "DD-RSH-CAM's share of exact exchange comes from the electronic permittivity in r²SCAN, and wasn't made self-consistent. Fitted to the screening in the random-phase approximation on r²SCAN's bands, its inverse range is 1.16 Å⁻¹.", "The search can still miss a lower structure. In 91 settled defects of a random sample, twelve further random starting structures at each charge that they held lowered the least energy at some Fermi level by over 0.1 eV in 11, in r²SCAN's first supercell. The median of those falls was 0.4 eV (17% of the gap), and the largest 1.9 eV. Counting unstable charges too, 27 of 424 states fell by over 0.1 eV. This record's values include no such further random structures.", "To scale any error here, 0.1 eV is 7% of this crystal's gap in HSE06. The tests and other runs of ours that the methods' notes cite mostly used earlier builds of the programs."], "on r²SCAN+rVV10": ["At a charge of +1, HSE06's search found another spin lower, by up to 0.24 eV. That may not have been run or counted in r²SCAN, so its energy there may be too high, and a level wrong or missing.", "Aligned by the mean electrostatic potential, HSE06's valence-band top lies 0.26 eV below r²SCAN+rVV10's, and its conduction-band bottom 0.04 eV above r²SCAN+rVV10's, whose gap is 1.13 eV with the supercell's settings. Unless it is said below, a deep level stays put while those edges move, so its depth changes by that edge's shift.", "With r²SCAN+rVV10, VASP also relaxed the states that are stable or nearly so in a larger supercell, of 96 atoms whose images lie 14.8 Å apart, and corrected them likewise. That changed their energies by −0.21 eV at 0, −0.08 eV at −1 and −0.02 eV at −2. In that cell they and the perfect crystal were last relaxed with four k-points in place of one, which by itself changed their energies by up to 0.05 eV. One more state was run in that cell, but at a charge of +1, a carrier that was held in the first cell didn't stay localised there by our test, which can be too strict, so its energy is less sure. The results include those changes, while the structures and the relaxation that follows a capture are the first cell's. Any other charge takes the change of the nearest one that was repeated. Counting from the valence-band top, the first cell alone gave (+1/0) at 0.00 eV; (0/−1) at 0.37 eV. Not all of that is settled. A still larger cell might move (0/−1) by up to as much again, either way.", "At a charge of −1, with two unpaired electrons and 77% of the atoms' spin on one Ni, it has 1 As at 2.37 Å and 3 Sb at 2.54 Å, where Al had 1 As at 2.51 Å and 3 Sb at 2.65 Å. At a charge of 0, with three unpaired electrons and 62% of the atoms' spin on one Ni, it has 1 As at 2.37 Å and 3 Sb at 2.53 Å, where Al had 1 As at 2.51 Å and 3 Sb at 2.65 Å. At a charge of +1, with two unpaired electrons and 64% of the atoms' spin on one Ni, it has 1 As at 2.35 Å and 3 Sb at 2.51 Å, where Al had 1 As at 2.51 Å and 3 Sb at 2.65 Å.", "These energies put the crystal 26 meV per atom above its competing phases of other formulas, which is within the functional's error, so it is taken as level with them, which narrows the chemical potentials' range or fixes them.", "At a charge of 0 the defect can capture an electron from the conduction-band bottom, which frees 0.93 eV. The atoms then move, by 1.5 amu^½ Å in mass-weighted distance, and give 0.10 eV to phonons, so the emission peaks at 0.83 eV. Of that relaxation, 0.03 eV is the correction for the cell's size, mostly for the ions' polarisation beyond it. The motion and its forces are only those within the cell. They relax too little within the cell for the phonons' energy to be told from noise, but by a classical estimate the band is 0.17 eV wide at half its height at 300 K. As it came, that energy is 30 meV, for a Huang–Rhys factor of 3.4, which is only for information. The two states' parabolas cross 1.7 eV up, which is the classical barrier to capture without light. Any error in HSE06's gap passes into these energies. This isn't the light of a transition within Ni's own d or f shells, which wasn't calculated. With so little relaxation the barrier can't be told from noise either. In our tests of an earlier version of this method in GaN, emission peaks were 0.15 to 0.9 eV too low, or 4 to 26% of its gap.", "Where Ni has a partly filled d or f shell, its levels are less sure, since r²SCAN misplaces such a shell. The spin isn't settled, since in the first supercell, with no unpaired electrons the charge of +1 lies only about 0.09 eV higher than with two; and with one unpaired electron the charge of 0 lies only about 0.02 eV higher than with three.", "At a charge of +1 the larger supercell gave no usable energy for its lowest state, so that charge's energy and levels aren't settled. Whether a charge more positive than 0 is stable isn't known, since that turns on an energy that this method can't give.", "These numbers aren't settled, and are only for information. With the Fermi level at the valence-band top, the formation energy came out at 3.66 eV at a charge of +3, 2.88 eV at +2 and 2.26 eV at +1. Counted from the valence-band top, the runs put the level (+1/0) at 0.00 eV.", "The chemical potentials rest on energies at 0 K in r²SCAN+rVV10, by our DFT code, of the elements, the host and any competing phases, each relaxed within its symmetry and searched for lower magnetic states in small cells. Those phases were picked from lists of known and predicted crystals by earlier calculations and learned potentials' estimates, so one may have been missed. Unmeasured cells that seem to be only the host with a little of the guest weren't counted."], "on HSE06": ["Our DFT code then relaxed the perfect cell and eleven of the defect's structures in HSE06, on the same lattice but without dispersion forces. The perfect cell's atoms moved by up to 0.01 Å, which gained 0.00 eV, and the defect's structures were given the same moves beforehand. The valence-band top and the gap of 1.42 eV are HSE06's by our DFT code for the crystal's own cell, whose atoms were relaxed likewise, but on a k-mesh and with its symmetry kept. That hardly changed the gap.", "The study in r²SCAN has these doubts. At a charge of +1 the larger supercell gave no usable energy for its lowest state, so that charge's energy and levels aren't settled. Whether a charge more positive than 0 is stable isn't known, since that turns on an energy that this method can't give. The hybrid started only from its structures and what those became in the other hybrid, so a level beside a charge of +1 isn't settled here either.", "At each structure's end our DFT code searched for a lower electronic state, with the net spin free. The atoms were held in that search, so it can miss a state that is lower only once they have moved. At a charge of +3 it found a state 0.07 eV lower, with a net moment of 0.0 μB, which isn't counted, since a carrier is in a band or a wide orbital there, which gains too much by exchange with itself in so small a cell. At a charge of +1 the state that counts is that search's, with opposed moments and no net spin, and lies 0.24 eV below the state with no net spin from which the search began, which is part of its gain on relaxing.", "At a charge of +1 the defect was also relaxed from the structure and spin that it has in DD-RSH-CAM, which gave no clearly lower state that it holds tightly. At a charge of 0 the defect was also relaxed from the structure and spin that it has in DD-RSH-CAM, which gave no clearly lower state that it holds tightly.", "With r²SCAN+rVV10, VASP also relaxed the states that are stable or nearly so in a larger supercell, of 96 atoms whose images lie 14.8 Å apart, and corrected them likewise. That changed their energies by −0.21 eV at 0, −0.08 eV at −1 and −0.02 eV at −2. In that cell they and the perfect crystal were last relaxed with four k-points in place of one, which by itself changed their energies by up to 0.05 eV. One more state was run in that cell, but at a charge of +1, a carrier that was held in the first cell didn't stay localised there by our test, which can be too strict, so its energy is less sure. HSE06 wasn't run in that cell, and its energies at those charges are given the same changes. A still larger cell might move a level by up to as much again, either way. Any other charge takes the change of the nearest one that was repeated.", "As the Fermi level rises through the gap, the defect's charge goes from 0 to −1, then −2. (0/−1) lies 0.22 eV above the valence-band top and 1.20 eV below the conduction-band bottom. (−1/−2) lies 1.39 eV above the valence-band top and 0.03 eV below the conduction-band bottom. No positive state was found to be stable in the gap (though the crossing (+1/0) lies only 0.32 eV inside the valence band).", "Counting from the valence-band top, the study from r²SCAN+rVV10's energies, in the same gap, has (+1/0) at 0.00 eV; (0/−1) at 0.49 eV. Not all of that study's levels are settled.", "At a charge of −1, with two unpaired electrons and 72% of the atoms' spin on one Ni, it has 1 As at 2.42 Å and 3 Sb at 2.58 Å, where Al had 1 As at 2.52 Å and 3 Sb at 2.65 Å. At a charge of 0, with one unpaired electron and 70% of the atoms' spin on one Ni, it has 1 As at 2.41 Å and 3 Sb at 2.60 Å, where Al had 1 As at 2.52 Å and 3 Sb at 2.65 Å. At a charge of −2, with one unpaired electron and 89% of the atoms' spin on one Ni, it has 1 As at 2.38 Å and 3 Sb at 2.54 to 2.57 Å, where Al had 1 As at 2.52 Å and 3 Sb at 2.65 Å.", "In HSE06 some of the charge is in a band at a charge of +2, so that state is left out.", "The defect's own relaxation in HSE06 gained 0.01 eV at +3, 0.25 eV at +1, 0.06 eV at 0, 0.05 eV at −1, 0.06 eV at −2 and 0.01 eV at −3.", "At a charge of 0 the defect can capture an electron from the conduction-band bottom, which frees 1.20 eV. The atoms then move, by 2.7 amu^½ Å in mass-weighted distance, and give 0.16 eV to phonons, so the emission peaks at 1.04 eV. Of that relaxation, 0.03 eV is the correction for the cell's size, mostly for the ions' polarisation beyond it. The motion and its forces are only those within the cell. By the forces that set off that motion, the phonons' mean energy is 26 meV, and so the Huang–Rhys factor is 6.1. That makes the band 0.15 eV wide at half its height in the cold, and 0.22 eV at 300 K. The two states' parabolas cross 1.7 eV up, which is the classical barrier to capture without light. Any error in HSE06's gap passes into these energies. Stiff modes rule the phonons' mean energy, so the Huang–Rhys factor is a lower bound. This isn't the light of a transition within Ni's own d or f shells, which wasn't calculated. This hybrid's light, as it's calculated here, wasn't checked against measurement. This capture's relaxation rests on one k-point in the first supercell, and has no usable check on more. ", "Where Ni has a partly filled d or f shell, its levels are less sure, since its starting structures and spins come from semilocal functionals, and a hybrid too can misplace such a shell. That near the conduction-band bottom, and at so high a charge, (−1/−2) may not lie in the gap at all, given the error of the correction for the cell's size."], "on DD-RSH-CAM": ["Our DFT code then relaxed the perfect cell and eleven of the defect's structures in DD-RSH-CAM, on the same lattice but without dispersion forces. The perfect cell's atoms hardly moved. The valence-band top and the gap of 1.47 eV are DD-RSH-CAM's by our DFT code for the crystal's own cell, whose atoms were relaxed likewise, but on a k-mesh and with its symmetry kept. That hardly changed the gap. DD-RSH-CAM's share of exact exchange falls from 100% at short range to 10% at long range, which is the inverse of the crystal's electronic permittivity, and is half way between at 0.4 Å.", "The study in r²SCAN has these doubts. At a charge of +1 the larger supercell gave no usable energy for its lowest state, so that charge's energy and levels aren't settled. Whether a charge more positive than 0 is stable isn't known, since that turns on an energy that this method can't give. The hybrid started only from its structures and what those became in the other hybrid, so a level beside a charge of +1 isn't settled here either.", "At each structure's end our DFT code searched for a lower electronic state, with the net spin free. The atoms were held in that search, so it can miss a state that is lower only once they have moved. At a charge of +1 the state that counts is that search's, with opposed moments and no net spin, and lies 0.09 eV below the state with two unpaired electrons from which the search began, which is part of its gain on relaxing. At a charge of 0 the state that counts is that search's, with one unpaired electron, and lies 0.09 eV below the state with three unpaired electrons from which the search began, which is part of its gain on relaxing. At a charge of −3 it found a state 1.38 eV lower, with a net moment of 0.0 μB, which isn't counted, since a carrier is in a band or a wide orbital there, which gains too much by exchange with itself in so small a cell.", "At a charge of +1 the defect was also relaxed from the structure and spin that it has in HSE06, which gave no clearly lower state that it holds tightly. At a charge of 0 the defect was also relaxed from the structure and spin that it has in HSE06, which gave no clearly lower state that it holds tightly.", "With r²SCAN+rVV10, VASP also relaxed the states that are stable or nearly so in a larger supercell, of 96 atoms whose images lie 14.8 Å apart, and corrected them likewise. That changed their energies by −0.21 eV at 0, −0.08 eV at −1 and −0.02 eV at −2. In that cell they and the perfect crystal were last relaxed with four k-points in place of one, which by itself changed their energies by up to 0.05 eV. One more state was run in that cell, but at a charge of +1, a carrier that was held in the first cell didn't stay localised there by our test, which can be too strict, so its energy is less sure. DD-RSH-CAM wasn't run in that cell, and its energies at those charges are given the same changes. A still larger cell might move a level by up to as much again, either way. Any other charge takes the change of the nearest one that was repeated.", "As the Fermi level rises through the gap, the defect's charge goes from 0 to −1. (0/−1) lies 0.19 eV above the valence-band top and 1.28 eV below the conduction-band bottom. No positive state was found to be stable in the gap (though the crossing (+1/0) lies only 0.31 eV inside the valence band).", "Counting from the valence-band top, the study from r²SCAN+rVV10's energies, in HSE06's gap of 1.4 eV, has (+1/0) at 0.00 eV; (0/−1) at 0.49 eV. That puts (+1/0) 1.42 eV and (0/−1) 0.93 eV below HSE06's conduction-band bottom. Not all of that study's levels are settled.", "At a charge of −1, with two unpaired electrons and 94% of the atoms' spin on one Ni, it has 1 As at 2.50 Å and 3 Sb at 2.66 Å, where Al had 1 As at 2.51 Å and 3 Sb at 2.65 Å. At a charge of 0, with one unpaired electron and 69% of the atoms' spin on one Ni, it has 1 As at 2.49 Å and 3 Sb at 2.66 to 2.75 Å, where Al had 1 As at 2.51 Å and 3 Sb at 2.65 Å.", "In DD-RSH-CAM some of the charge is in a band at a charge of +3 and +2, so those are left out.", "The defect's own relaxation in DD-RSH-CAM gained 0.55 eV at +1, 0.49 eV at 0, 0.27 eV at −1, 0.14 eV at −2 and 0.01 eV at −3.", "At a charge of 0 the defect can capture an electron from the conduction-band bottom, which frees 1.28 eV. The atoms then move, by 2.1 amu^½ Å in mass-weighted distance, and give 0.14 eV to phonons, so the emission peaks at 1.14 eV. Of that relaxation, 0.02 eV is the correction for the cell's size, mostly for the ions' polarisation beyond it. The motion and its forces are only those within the cell. By the forces that set off that motion, the phonons' mean energy is 28 meV, and so the Huang–Rhys factor is 5.0. That makes the band 0.15 eV wide at half its height in the cold, and 0.21 eV at 300 K. The two states' parabolas cross 2.3 eV up, which is the classical barrier to capture without light. Any error in DD-RSH-CAM's gap passes into these energies. Stiff modes rule the phonons' mean energy, so the Huang–Rhys factor is a lower bound. This isn't the light of a transition within Ni's own d or f shells, which wasn't calculated. This hybrid's light, as it's calculated here, wasn't checked against measurement. This capture's relaxation rests on one k-point in the first supercell, and has no usable check on more. ", "Where Ni has a partly filled d or f shell, its levels are less sure, since its starting structures and spins come from semilocal functionals, and a hybrid too can misplace such a shell."]}, "run_times": ["HSE06 single point, with a search for lower states, in our DFT code, 2 runs (48 atoms): 250 to 566 s each on 8 vCPUs (Intel Xeon).", "HSE06 relaxation, with a search for lower states, in our DFT code, 12 runs (48 atoms): 195 to 2,496 s each on 8 vCPUs (AMD EPYC, Intel Xeon).", "HSE06 band edges of the host in our DFT code, 2 runs (8 atoms): 8 to 31 s each on 16 vCPUs (AMD EPYC, Intel Xeon).", "HSE06 relaxation of the host's own cell in our DFT code (8 atoms): 12 s on 8 vCPUs (Intel Xeon).", "DD-RSH-CAM single point, with a search for lower states, in our DFT code, 2 runs (48 atoms): 455 to 2,870 s each on 8 vCPUs (Intel Xeon).", "DD-RSH-CAM relaxation, with a search for lower states, in our DFT code, 12 runs (48 atoms): 156 to 12,688 s each on 8 vCPUs (AMD EPYC, Intel Xeon).", "DD-RSH-CAM band edges of the host in our DFT code, 2 runs (8 atoms): 14 to 15 s each on 16 vCPUs (AMD EPYC).", "DD-RSH-CAM relaxation of the host's own cell in our DFT code (8 atoms): 22 s on 8 vCPUs (Intel Xeon).", "HSE06 single point of a reference in our DFT code, 2 runs (1 atoms): 7 to 94 s each on 8 vCPUs (AMD EPYC).", "r²SCAN+rVV10 single point, with a search for lower states, in our DFT code, 4 runs (48 atoms): 89 to 173 s each on 8 vCPUs (Intel Xeon).", "r²SCAN+rVV10 single point of a reference in our DFT code, 2 runs (1 atoms): 5 to 6 s each on 8 vCPUs (AMD EPYC, Intel Xeon)."]}